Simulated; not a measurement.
{"formula": "AcCrRuO6", "space_group": "C2", "property": "refractive index and optical absorption", "method": {"name": "r²SCAN+U by independent particles, moved to HSE06's gap, without excitons, local fields, phonons or spin–orbit coupling", "program": "dft", "known_error": "We have no test on magnets, and in our tests on 54 other crystals with direct gaps over 1.2 eV, it missed the refractive index measured below the gap by 3% on average."}, "notes": ["Spin–orbit coupling, which is left out, may change the gap and this spectrum.", "The onsets share the error of HSE06's gap. In our tests on 44 magnetic insulators of 3d metals, HSE06 missed the measured gap, mostly an edge of absorption, by 0.7 eV on average, and was usually too wide.", "The remaining notes are on the crystal's structure and ground state.", "The magnetic orders were compared without spin–orbit coupling, which is strong on Ru, and can change which is lowest.", "r²SCAN+U can choose the wrong magnetic order, or give one to a crystal that really has none.", "With a U, an order of the d orbitals can distort a crystal far more than it really does."], "caution": "Some of these results are doubtful; see the notes after them.", "values": {"refractive_index_at_long_wavelengths": 2.38, "electronic_permittivity": 5.68, "refractive_index_at_589_nm": 2.73, "refractive_index_at_589_nm_by_polarisation": {"at 23° from c": 2.49, "along b": 2.78, "at 24° from a": 2.91}, "birefringence_at_long_wavelengths": 0.238, "birefringence_at_589_nm": 0.426, "abbe_number": null, "onset_of_direct_absorption_at_1_per_μm_eV": 2.31, "onset_above_band_gap_eV": 0.21, "onset_of_direct_absorption_at_10_per_μm_eV": 2.34, "direct_absorption_at_589_nm_per_μm": 0, "efficiency_of_an_ideal_solar_cell_0.5_μm_thick_by_direct_absorption_percent": 14.5}, "structure": {"cell": {"a": 5.171, "b": 8.795, "c": 5.35, "beta": 91.04}, "sites": [["Cr", "2a", 0, 0, 0], ["Ac", "2b", 0, 0.3284, 0.5], ["Ru", "2a", 0, 0.6585, 0], ["O", "4c", 0.1237, 0.8281, 0.1962], ["O", "4c", 0.1898, 0.1312, 0.2024], ["O", "4c", 0.1917, 0.5154, 0.2068]], "relaxed_in": "r²SCAN+U (U = 1 eV on Cr)", "starting_structure": "a calculated one from the Alexandria database"}, "ground_state": {"method": "r²SCAN+U", "program": "dft", "energy_above_hull_meV_per_atom": 33, "magnetic_order": "antiferromagnetic"}, "notes_on_the_results": {"notes": ["Every transition is moved up by 1.55 eV, which makes the least direct gap 2.31 eV, as in HSE06. The band gap in HSE06 is 2.10 eV, and without phonons nothing is absorbed between the two.", "The transition across r²SCAN+U's least direct gap is weak: its Kane energy 2|p|²/m is 0.07 eV, as a mean over polarisations. No transition at that point up to 3.0 eV higher has a mean Kane energy of 1 eV. But absorption is strong just above that gap, so the transition across the least direct gap doesn't describe the edge.", "The polarisations' onsets lie close together: their spread, from where one reaches 1 per μm to where all do, is 0.01 eV.", "Up to 9 eV, the mean ε₂, smoothed by 0.1 eV, has peaks of 3.8 at 2.4 eV, 2.7 at 3.8 eV, 5.0 at 4.8 eV and 6.5 at 7.6 eV.", "The mean index doesn't rise from 656 nm to 486, where it is 2.60 and 2.30, so it has no Abbe number.", "Sunlight (AM1.5G) offers 12.4 mA/cm² above the band gap of 2.10 eV, of which a film 500 nm thick on a mirror, with no reflection at its front, absorbs 8.8 by direct transitions. With only the radiative loss of a perfect absorber with that gap, a film's efficiency would be 14.5%. That is as uncertain as the absorption near the edge.", "The shift exceeds the gap that it corrects, so the strength of the absorption near the edge is uncertain. Where that absorption is strong, the index is uncertain too, even at long wavelengths. In a magnet one shift for all transitions is crude, and those within an ion's own shell, which colour many such crystals, are missing.", "HSE06 can hold up moments and open a false gap in a compound of a 4d or 5d metal that is really a metal, as many ruthenates and molybdates are.", "The remaining notes are on the crystal's structure and ground state.", "The crystal's relaxation began in space group P312 with 9 atoms in the primitive cell, and didn't keep that symmetry.", "The crystal has moments on Ru, which has no U, and in our tests on such compounds the gap in r²SCAN+U was typically a third of HSE06's."]}, "run_times": {"this_property": ["HSE06 single point with band energies (18 atoms, 36 k-points, bands at 6 k-points, spin-polarised): 1.7 min on 32 vCPUs (Intel Xeon).", "r²SCAN+U single point with independent-particle optics, 2 runs (18 atoms, 256 k-points, spin-polarised): 4.2 min (1 k-point for the optics, 68 empty bands) and 45 min (97 empty bands, k·p interpolation between the k-points) on 16 vCPUs (Intel Xeon).", "Together these used 14 vCPU-hours."]}}